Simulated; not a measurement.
{"formula": "Na4Al3Ge3O12Cl", "space_group": "P-43n", "property": "spin–orbit splittings at the band edges", "method": {"name": "r²SCAN with spin–orbit coupling", "program": "dft", "known_error": "In our tests on 11 semiconductors with no atom heavier than tellurium, r²SCAN's split-off energies were typically 5% under the measured ones (in Carrier and Wei, arXiv:cond-mat/0403409), while its gaps are usually too narrow, and its spin splittings have had only one test against measurement (Sakano et al., arXiv:1205.3005)."}, "notes": ["The bands, and so the gap, were made self-consistent with spin–orbit coupling, with no atom moved.", "The remaining notes are on the crystal's structure and ground state.", "The gap in r²SCAN is typically 20 to 30% too narrow, by our tests."], "values": {"r²SCAN_gap_without_the_coupling_eV": 4.88, "r²SCAN_gap_with_the_coupling_eV": 4.88, "valence_top_at": "Γ", "conduction_bottom_at": "Γ", "valence_spin_splitting_meV": 0, "conduction_spin_splitting_meV": 0, "conduction_spin_splitting_coefficient_α_eV_Å": "under 0.05"}, "structure": {"cell": {"a": 9.031}, "sites": [["Na", "8e", 0.1729, 0.1729, 0.1729], ["Al", "6c", 0.25, 0.5, 0], ["Ge", "6d", 0.25, 0, 0.5], ["O", "24i", 0.0746, 0.3572, 0.6434], ["Cl", "2a", 0, 0, 0]], "relaxed_in": "r²SCAN", "starting_structure": "a measured one from the Crystallography Open Database"}, "ground_state": {"method": "r²SCAN", "program": "dft", "energy_above_hull_meV_per_atom": 0, "magnetic_order": "none"}, "notes_on_the_results": {"notes": ["Without the coupling, the valence edge at Γ is a threefold level. With it, the second pair of levels there lies under 1 meV lower than the first, and the third 11 meV lower. The closest fit to one threefold level has a split-off energy of 11 meV. That doesn't count as a value, since without the coupling another level lies only 47 meV beyond it, and may be among those pairs.", "Without the coupling, the conduction edge isn't a threefold level that lies clear of the other bands, so it gets no split-off energy.", "Spins at the valence edge: the band's two branches lie within 1 meV of each other. At Γ the level is fourfold, or nearly, so no one linear coefficient describes it.", "Spins at the conduction edge: the band's two branches lie within 1 meV of each other. Near Γ they have no splitting that is linear in k, or one with a coefficient under 0.05 eV Å."]}, "run_times": {"this_property": ["r²SCAN+SOC single point with band energies (46 atoms, 3×3×3 k-mesh, with a search for the band edges over many further k-points): 2.7 min on 16 vCPUs (AMD EPYC)."]}}